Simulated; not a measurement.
{"formula": "BiIrSe", "space_group": "P2_13", "property": "point defect", "of": {"defect": "F on Se's site"}, "method": {"name": "HSE06 supercell at one k-point, with the atoms held where r²SCAN left them after a search in PBEsol, and corrected for its size", "program": "VASP 6.6.1, with our DFT code for the band gap and the permittivities, our DFT code for the step to the valence-band top, and pydefect 0.10.1 for the correction", "known_error": "Twenty donors' levels were 0.13 eV from measured ones on average, but the eight deeper than 0.1 eV were 0.3 off and the worst 1.2. Any check of this hybrid's levels against measurement, here or in the notes, used r²SCAN's step from the supercell's highest filled level to the valence-band top. None was repeated with the hybrid's own step, which is used here. That step is calculated in our DFT code, and is taken to be the same in VASP."}, "notes": ["Charges from +1 to −1 were calculated, in a supercell of 48 atoms whose images lie 11.0 Å apart. There, at one mean-value k-point, away from Γ, VASP relaxed eight defect structures with PBEsol, and then, with r²SCAN, the best at each charge that the defect held. A relaxation stops, often at its first step in the second functional, once it is predicted to gain under 4 meV more in the first or 8 meV in the second, and that gain is counted. One that runs out of steps may have up to 50 meV left. The size correction (after Kumagai and Oba) uses a static permittivity of 27.", "Only the nearest neighbours are listed, so longer bonds may be left out.", "The remaining notes are on the crystal's structure and ground state.", "Without spin–orbit coupling, the gap in r²SCAN of a compound of Pb, Bi or Po can be far wider than the real one, as it is in PbTe and Bi₂Te₃.", "With spin–orbit coupling a gap in r²SCAN is usually too narrow, so it needn't be nearer the real one than the gap without."], "caution": "Some of these results are doubtful; see the notes after them.", "structure": {"cell": {"a": 6.345}, "sites": [["Bi", "4a", 0.3703, 0.3703, 0.3703], ["Ir", "4a", 0.0132, 0.0132, 0.0132], ["Se", "4a", 0.6208, 0.6208, 0.6208]], "relaxed_in": "r²SCAN", "starting_structure": "a calculated one from the Materials Project"}, "values": {"host_band_gap_eV": 1.18, "stable_charges": [1, 0], "further_charges_may_be_stable": true, "transition_levels": [{"charges": "+1/0", "above_valence_band_eV": null, "below_conduction_band_eV": null}]}, "ground_state": {"method": "r²SCAN", "program": "our DFT code", "energy_above_hull_meV_per_atom": 0, "magnetic_order": "none"}, "notes_on_the_results": {"notes": ["VASP then ran HSE06 on two of the defect's structures and on the perfect cell, with the atoms held. Those are the states that were stable in r²SCAN or might become so, and the hybrid hasn't tested any other charge. The valence-band top is the perfect cell's highest level, moved by HSE06's own step from its k-point to the true top, and the gap of 1.2 eV is HSE06's by our DFT code. These values leave out spin–orbit coupling, which narrows the ground state's gap by 0.16 eV. The step from the perfect cell's highest filled level to the valence-band top is 0.32 eV, by two HSE06 runs in our DFT code on r²SCAN's structures: the perfect supercell at its one k-point, and the crystal's own cell on a k-mesh. Having only one k-point shifts that level, usually downwards through the exact exchange, and counting the step from it cancels that error.", "A carrier is widely spread in the hybrid. In so small a cell its exchange with itself and the size correction then make its level too deep, so that isn't settled.", "As the Fermi level rises through the gap, the defect's charge goes from +1 to 0. (+1/0) isn't settled, and came out 0.90 eV above the valence-band top and 0.28 eV below the conduction-band bottom. No negative state was found to be stable in the gap.", "Counting from the valence-band top, the study from r²SCAN's energies, in the same gap, has (+1/0) shallow, under 0.01 eV from the conduction-band bottom by a hydrogen-like model.", "At a charge of +1, it has 1 Bi at 2.27 Å and 1 Ir at 2.70 Å, where Se had 3 Ir at 2.57 Å and 1 Bi at 2.75 Å (of which 2 Ir are now 2.83 Å away), and lies 0.4 Å off the site. At a charge of 0, with one unpaired electron and 51% of the atoms' spin on five Ir, it has 1 Bi at 2.26 Å and 1 Ir at 2.65 Å, where Se had 3 Ir at 2.57 Å and 1 Bi at 2.75 Å (of which 2 Ir are now 2.83 to 2.87 Å away), and lies 0.5 Å off the site.", "At a charge of 0 a carrier has a wide orbital, which in so small a cell gains up to 0.13 eV too much by exchange with itself, so it may be bound that much less.", "At a charge of −1 the extra electrons spread widely from each of the search's usual starting structures that settled in PBEsol, whose conduction band lies too low. A DX centre isn't ruled out."]}, "run_times": {"this_property": ["Our DFT code, HSE06 single point with band energies (12 atoms, 54 k-points, bands at 4 k-points): 85 s on 16 vCPUs (AMD EPYC).", "Our DFT code, HSE06 single point (12 atoms, 54 k-points): 32 s on 16 vCPUs (AMD EPYC).", "Our DFT code, r²SCAN single point with band energies (12 atoms, 5×5×5 k-mesh, bands at 4 k-points): 17 s on 4 vCPUs (AMD EPYC).", "Our DFT code, r²SCAN DFPT Γ-point phonons, permittivity and Born charges with their ground state (12 atoms, 5×5×5 k-mesh, further k-points of its own for the field's response): 78 s on 16 vCPUs (AMD EPYC).", "pydefect, finite-size charge corrections, 8 runs: 2 to 4 s each on 4 vCPUs, summing to 25 s.", "Our DFT code, HSE06 single point of the perfect supercell for the step to the valence-band top (48 atoms, 1 k-point): 31 s on 16 vCPUs (Intel Xeon).", "Our DFT code, HSE06 single point with band edges for the step to the valence-band top (12 atoms, 64 k-points): 61 s on 16 vCPUs (Intel Xeon).", "Its runs, timed or not, include those on the perfect crystal, and the semilocal search for the defect's structures."]}}